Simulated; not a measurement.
{"material": "amorphous Sn₄₈In₃₂W₂₀ oxide", "family": "amorphous oxide semiconductors", "design": {"base": "Sn", "second": "In", "second_percent": 32, "third": "W", "third_percent": 20, "fourth": null, "fourth_percent": 0}, "nominal_atomic_percent": {"In": 10.53, "O": 67.11, "Sn": 15.79, "W": 6.58}, "method": "One cell of this glass, which learned potentials quenched from the melt and DFT then relaxed. One cell's values scatter about the glass's. Springs kept the hot anions from pairing. So fast a quench leaves more disorder than a real glass has, and the composition may really crystallise or unmix. VASP then calculated the cells in r²SCAN+rVV10 at one k-point, without spin. A cell counts as relaxed if no force is over 0.15 eV/Å. A learned potential proposes how the ions follow a strain or a field, and directions in which it slides are pinned. That can leave one cell's modulus a fifth too high. The moduli are Voigt's averages, an upper bound. Neighbours are counted within 1.32 times the cation's usual distance to its three nearest anions, and their means are over the cations. The mean bond length averages each kind of bond's median. The formation energy is from the elements' crystals and molecules, whose runs had their own cutoff and k-meshes, with no correction. The electrons' responses are plain r²SCAN's. ε∞ is from our DFT code, by perturbation theory on a 3×3×3 mesh, with the cells as VASP had relaxed them. The ions' part of κ is VASP's, with Born charges from a finite field at one k-point. The spectrum is VASP's, of independent electrons on a 3×3×3 mesh, with the empty bands raised by HSE06's shift. Tauc's line is fitted where α is 30,000 to 200,000 per cm, and no gap is given where it ends well below the cells' lowest transitions. The index is at 633 nm, from our DFT code's ε∞, with that spectrum's dispersion.", "check_against_measurements": {"summary": "Against measurements on dense films and bulk glasses of oxides and oxynitrides, this method's mean error, and its root-mean-square error in a change, were: density 1% low and 5% (45 cases); Young's modulus 18% low and 21% (29 cases); index 1% high and 3% (34 cases); dielectric constant κ 3% low and 37% (76 cases); Tauc gap 13% low and 23% (31 cases, and 1 with no value). Over amorphous materials of all sorts, they were 1% high and 2% for 50 bond lengths, and 1% high and 13% for 53 coordination numbers. No formation energy or thermal conductivity was compared. Those cases had ε∞ from VASP's finite field at one k-point, so the index and κ with our DFT code's ε∞ haven't been compared with measurements.", "properties": {"density": {"bar": "met", "least_change_taken_as_resolved": "12%"}, "Young's modulus": {"bar": "missed, with an error in a change of 21% (23% among films), against a bar of 11% and 64% for predicting no change", "least_change_taken_as_resolved": "26%"}, "refractive index": {"bar": "missed, with an error in a change of 4.1% among films, against a bar of 3.5% and 19% for predicting no change", "least_change_taken_as_resolved": "7%"}, "dielectric constant κ": {"bar": "missed, with an error in a change of 37% (45% among films), against a bar of 15% and 90% for predicting no change", "least_change_taken_as_resolved": "57%"}, "mean bond length": {"bar": "missed, with an error in a change of 2.7% among films, against a bar of 2% and 22% for predicting no change", "least_change_taken_as_resolved": "4%"}, "mean coordination number": {"bar": "missed, with an error in a change of 13% (15% among films), against a bar of 10% and 69% for predicting no change", "least_change_taken_as_resolved": "17%"}}}, "atoms_in_the_cell": {"In": 10, "O": 68, "Sn": 16, "W": 7}, "density_g_per_cm3": 6.738, "youngs_modulus_gpa": 111.033, "mean_coordination": 5.727, "mean_bond_length_angstrom": 2.059, "formation_energy_ev_per_atom": -1.886, "static_dielectric_constant": 15.217, "refractive_index": 2.102, "tauc_gap_ev": 3.412, "bulk_modulus_gpa": 96.515, "shear_modulus_gpa": 42.435, "electronic_dielectric_constant": 4.219, "hse06_gap_between_levels_at_gamma_ev": 3.103, "failures": [], "structure_from_the_learned_potential": {"cubic_cell_side_angstrom": 11.053, "positions_angstrom": {"In": [[9.935, 3.981, 2.407], [1.991, 9.377, 1.647], [5.623, 6.527, 8.619], [4.712, 2.666, 3.283], [1.852, 2.772, 6.961], [9.006, 5.434, 9.819], [1.778, 5.285, 3.198], [9.185, 9.337, 0.448], [1.685, 1.914, 3.378], [7.636, 9.299, 3.813]], "O": [[3.199, 6.37, 1.991], [7.159, 0.09, 2.738], [5.092, 5.785, 6.698], [0.227, 1.65, 10.637], [0.352, 5.436, 1.557], [2.827, 3.581, 4.106], [10.058, 7.163, 6.682], [2.095, 7.822, 0.016], [8.491, 2.448, 2.379], [1.708, 5.164, 10.475], [5.325, 7.29, 10.602], [5.937, 2.535, 1.549], [4.601, 9.673, 9.48], [2.085, 1.061, 8.218], [11.016, 8.65, 1.472], [2.857, 8.667, 3.473], [8.734, 0.425, 0.477], [2.492, 2.484, 10.523], [3.406, 6.368, 4.643], [4.531, 0.102, 6.912], [2.357, 10.799, 0.015], [10.159, 10.729, 6.065], [3.535, 6.118, 9.018], [0.749, 3.871, 8.296], [4.698, 4.664, 0.352], [6.067, 4.415, 9.074], [1.488, 7.312, 7.191], [10.168, 3.887, 10.94], [9.839, 0.783, 8.68], [7.437, 4.981, 0.284], [10.668, 1.492, 4.126], [9.214, 6.987, 0.204], [8.984, 4.907, 5.98], [7.549, 2.416, 10.762], [1.289, 9.781, 8.117], [0.399, 2.668, 1.851], [1.941, 1.246, 5.515], [8.859, 5.674, 2.972], [6.187, 8.175, 7.352], [5.947, 6.393, 2.532], [7.344, 10.131, 5.858], [4.968, 2.237, 10.105], [8.276, 7.516, 4.896], [2.462, 3.885, 1.522], [1.181, 9.704, 5.389], [2.341, 4.858, 6.455], [5.58, 1.378, 4.614], [9.624, 9.963, 3.514], [3.437, 1.39, 2.217], [4.069, 3.101, 6.667], [7.791, 8.521, 1.876], [10.732, 9.459, 9.997], [3.472, 8.968, 6.315], [10.987, 6.651, 9.317], [5.615, 0.082, 0.49], [7.264, 9.24, 10.397], [8.987, 9.194, 7.949], [4.452, 8.904, 1.344], [7.78, 6.349, 8.372], [1.184, 10.854, 2.993], [9.143, 2.095, 6.154], [5.261, 4.36, 4.376], [5.622, 8.767, 4.265], [8.874, 3.606, 8.639], [0.658, 7.052, 4.153], [11.005, 4.532, 4.16], [6.678, 3.556, 6.47], [7.129, 1.304, 7.712]], "Sn": [[9.948, 6.236, 4.699], [0.27, 7.018, 0.35], [9.415, 2.112, 10.102], [4.49, 7.611, 2.982], [5.591, 1.784, 6.502], [2.089, 7.898, 5.254], [8.109, 7.703, 6.909], [10.927, 8.374, 8.123], [7.656, 6.524, 1.617], [3.827, 1.12, 0.286], [0.886, 0.071, 9.6], [1.668, 5.632, 8.322], [2.454, 10.739, 6.736], [8.623, 0.063, 7.223], [3.492, 6.322, 0.008], [5.393, 9.503, 6.108]], "W": [[10.909, 10.815, 4.371], [1.25, 3.483, 0.299], [5.972, 3.671, 10.655], [8.401, 3.495, 6.855], [4.097, 4.807, 5.659], [7.432, 1.324, 1.532], [5.54, 9.313, 10.872]]}}, "structure_relaxed_by_dft": {"cubic_cell_side_angstrom": 11.014, "positions_angstrom": {"In": [[9.886, 3.928, 2.454], [1.997, 9.361, 1.632], [5.607, 6.503, 8.583], [4.706, 2.656, 3.264], [1.816, 2.771, 6.917], [8.997, 5.412, 9.78], [1.769, 5.262, 3.202], [9.173, 9.296, 0.46], [1.694, 1.899, 3.355], [7.603, 9.266, 3.8]], "O": [[3.186, 6.348, 1.981], [7.11, 0.086, 2.758], [5.068, 5.77, 6.667], [0.233, 1.651, 10.615], [0.343, 5.385, 1.563], [2.827, 3.569, 4.119], [10.038, 7.139, 6.653], [2.098, 7.809, 0.012], [8.411, 2.446, 2.372], [1.703, 5.161, 10.453], [5.355, 7.264, 10.582], [5.888, 2.537, 1.511], [4.609, 9.652, 9.439], [2.076, 1.076, 8.182], [10.982, 8.601, 1.485], [2.845, 8.65, 3.457], [8.718, 0.417, 0.495], [2.499, 2.489, 10.499], [3.394, 6.349, 4.62], [4.502, 0.108, 6.916], [2.374, 10.763, 11.009], [10.144, 10.698, 6.065], [3.527, 6.134, 8.982], [0.734, 3.863, 8.283], [4.654, 4.632, 0.311], [6.041, 4.39, 9.0], [1.49, 7.294, 7.167], [10.142, 3.874, 10.906], [9.826, 0.779, 8.653], [7.392, 4.951, 0.262], [10.578, 1.499, 4.086], [9.184, 6.952, 0.211], [8.934, 4.906, 5.974], [7.512, 2.381, 10.71], [1.305, 9.744, 8.095], [0.384, 2.644, 1.862], [1.893, 1.234, 5.478], [8.826, 5.652, 2.962], [6.168, 8.15, 7.332], [5.92, 6.357, 2.527], [7.31, 10.127, 5.843], [4.969, 2.199, 10.014], [8.237, 7.488, 4.877], [2.448, 3.855, 1.556], [1.181, 9.671, 5.366], [2.305, 4.85, 6.421], [5.531, 1.359, 4.617], [9.592, 9.905, 3.511], [3.446, 1.353, 2.211], [4.032, 3.096, 6.661], [7.728, 8.492, 1.851], [10.705, 9.436, 9.969], [3.466, 8.931, 6.293], [10.955, 6.637, 9.287], [5.655, 0.093, 0.488], [7.281, 9.215, 10.321], [8.957, 9.163, 7.921], [4.459, 8.893, 1.337], [7.76, 6.314, 8.345], [1.168, 10.826, 2.959], [9.102, 2.085, 6.12], [5.259, 4.346, 4.351], [5.598, 8.735, 4.261], [8.837, 3.584, 8.62], [0.645, 7.03, 4.125], [10.963, 4.505, 4.191], [6.631, 3.545, 6.424], [7.122, 1.332, 7.703]], "Sn": [[9.907, 6.214, 4.689], [0.286, 6.974, 0.365], [9.385, 2.1, 10.075], [4.476, 7.592, 2.973], [5.557, 1.783, 6.506], [2.076, 7.871, 5.228], [8.085, 7.665, 6.887], [10.895, 8.352, 8.096], [7.622, 6.49, 1.603], [3.841, 1.124, 0.276], [0.893, 0.08, 9.565], [1.673, 5.615, 8.293], [2.437, 10.701, 6.705], [8.597, 0.071, 7.199], [3.498, 6.317, 0.006], [5.374, 9.481, 6.098]], "W": [[10.869, 10.793, 4.354], [1.236, 3.477, 0.308], [5.954, 3.652, 10.589], [8.353, 3.479, 6.838], [4.075, 4.785, 5.624], [7.376, 1.292, 1.513], [5.561, 9.277, 10.824]]}}, "run_times": ["r²SCAN response to a field in our DFT code, 4 runs (101 to 102 atoms): 31 to 38 s each on one H100."]}